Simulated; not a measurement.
{"material": "amorphous SiO₂/largely crystalline HfO₂ with an oxide layer of 50% Pb and 50% Sr", "family": "dipole layers between amorphous silica and largely crystalline hafnia", "design": {"dopant": "Sr", "codopant": "Pb", "share": 50}, "added_cations_1e14_per_cm2": {"Pb": 3.63, "Sr": 3.63}, "method": "Learned potentials made this structure. NEP89 quenched the two films, and PET-MAD relaxed them, and then, with every mass set to 25 u, melted the middle of the stack at 5000 K, held it at 3200 K for 4.5 ps, cooled it to 1400 K in 9 ps and then to 100 K, and relaxed it. r²SCAN at 500 eV (PAW, Γ point, dipole correction) then relaxed it for up to 12 steps, towards 0.12 eV/Å. Atoms tagged 0 stayed where the potentials put them, and those tagged 2 moved as one body. The undoped stacks' and crystalline oxides' values were calculated beforehand in the DFT code, with the same PAW files. A threshold shift is the vacuum step of a blank, which is the same stack with a layer of HfO₂, less this stack's.", "check_against_measurements": "This method missed its check: for six elements, differences between mean shifts were 0.32 V off, where 0.25 was allowed and predicting no change gives 0.44. That supports a large change's direction, and not its size. The other quantities are unchecked. No measured shift was compared for Pb. Measured with Sr alone, in other stacks: the most negative of five caps of unknown dose (Kirsch et al., Applied Physics Letters, 2008), whose shifts were 0.25 to 0.6 V in size (Sivasubramani et al., VLSI Symposium 2007).", "limits": "There is no silicon channel, gate metal or fixed charge, and the layer was put at the interface by hand. The potentials have no explicit long-range electrostatics. PET-MAD's energies favour large dipoles more than r²SCAN's do, so it probably exaggerates differences between layers. The slab's free faces can set its gap. The melt's height is fixed by an assumed volume for each oxide, which the added thickness mostly repeats.", "note": "This is one small glass. Its step scatters from glass to glass by 0.6 to 1.2 V, depending on the layer, so only the mean of many is a prediction. A state's shares are as the DFT code divides it among the atoms, and another division would give other shares.", "zero_of_the_shifts": "The blank only adds HfO₂ to HfO₂, which should shift nothing, yet its vacuum step lies 0.26 ± 0.05 V from that of the stack with no layer, for an unknown cause. So the zero of these shifts is unsure by about that much, and those from the blank were mostly more negative than the measured ones.", "threshold_shift_of_all_cells_V": {"mean": -1.064, "standard_error": 0.081, "cells": 126, "mean_from_the_stack_with_no_layer": -0.791}, "r2SCAN": {"vacuum_step_hafnia_less_silica_eV": -0.004, "slab_gap_eV": 4.063, "highest_filled_state_shares": {"Si": 0.0, "O": 0.93, "Hf": 0.04, "Pb": 0.02, "Sr": 0.01}, "lowest_empty_state_shares": {"Si": 0.22, "O": 0.66, "Hf": 0.01, "Pb": 0.08, "Sr": 0.03}, "threshold_shift_V": -0.848, "largest_force_left_eV_per_angstrom": 0.08, "dopants": {"Pb": {"effective_coordination_number": 3.52, "oxygen_bond_angstrom": 2.338, "share_of_its_oxygens_on_Si": 0.31, "share_of_its_oxygens_on_Hf": 0.81}, "Sr": {"effective_coordination_number": 5.31, "oxygen_bond_angstrom": 2.538, "share_of_its_oxygens_on_Si": 0.23, "share_of_its_oxygens_on_Hf": 0.82}}, "Si_O_Si_bridges": 45, "oxygens_on_one_Si": 6, "O_O_bonds": 0}, "structure_from_the_learned_potentials": {"cell_angstrom": [10.5, 10.5, 29.0], "elements": "Si O Si O O O O O O Si O O O O Si Si O Si O Si O O O O Si O Si Si O O Si O O Si Si Si O O O Si O Si O O O Si Si Si Si O O O O O O O O O O O Si Si O O Si O O Si O O O O O O O Hf Hf O O Hf O O O Hf O O Hf O Hf O O Hf O Hf O O Hf Hf O O Hf O O Hf O O O O Hf Hf Hf O O O O O Hf O Hf O O O O O O O O Hf Hf O O O Hf Hf Hf O O O O O O Hf Hf O Pb O Pb O Sr O Pb O O O O O Sr Pb Sr Sr", "tags": "0001010000110101000111100111100111110110010100100001100100011101111000111121211111212121212121111122121121212222111221222221121112212212122212221111111111111111", "positions_angstrom": [[9.522, 5.212, 6.302], [1.116, 10.161, 7.513], [8.882, 2.516, 6.296], [0.585, 8.3, 13.201], [2.77, 6.05, 5.47], [5.286, 3.46, 12.744], [8.828, 3.955, 5.519], [6.67, 3.954, 8.868], [2.35, 8.626, 5.588], [1.227, 9.735, 5.923], [1.768, 6.507, 11.592], [7.963, 3.76, 12.464], [7.623, 1.512, 6.029], [4.694, 8.269, 10.032], [9.323, 7.994, 6.242], [3.39, 4.45, 9.055], [2.025, 3.406, 5.208], [4.542, 7.228, 8.753], [2.175, 1.933, 7.258], [2.75, 10.35, 10.92], [9.274, 0.091, 10.464], [0.554, 1.618, 9.333], [0.073, 4.643, 11.895], [5.944, 7.46, 7.934], [6.15, 8.318, 6.554], [5.113, 7.283, 14.976], [0.959, 5.399, 10.751], [9.967, 7.639, 9.355], [2.788, 0.23, 9.356], [8.635, 5.38, 7.67], [1.447, 2.0, 5.801], [6.701, 9.898, 10.44], [6.472, 2.23, 10.79], [5.348, 9.3, 11.128], [9.303, 3.687, 11.58], [0.017, 1.087, 10.764], [1.71, 0.561, 5.08], [4.265, 3.132, 9.451], [4.316, 0.126, 11.371], [3.375, 7.465, 6.038], [9.518, 6.581, 5.46], [6.669, 2.736, 12.369], [7.717, 8.217, 6.134], [4.29, 5.766, 9.39], [3.365, 7.484, 7.664], [2.111, 4.739, 6.184], [1.261, 8.048, 11.78], [8.258, 4.146, 8.645], [6.875, 0.624, 7.195], [3.033, 4.495, 7.479], [9.944, 7.774, 7.748], [6.88, 1.504, 13.406], [9.895, 2.193, 11.732], [5.924, 9.937, 6.647], [8.842, 2.826, 7.894], [8.484, 8.239, 9.698], [4.935, 7.755, 5.583], [0.576, 4.932, 6.682], [10.242, 9.147, 5.554], [0.429, 8.464, 10.4], [8.106, 9.829, 9.611], [5.828, 2.662, 9.354], [5.98, 1.523, 8.187], [10.45, 6.126, 9.694], [5.308, 8.751, 14.308], [8.926, 4.096, 10.082], [5.574, 8.683, 12.629], [1.67, 0.915, 8.411], [10.326, 1.927, 5.924], [8.086, 10.448, 8.04], [1.422, 0.624, 11.537], [6.618, 9.433, 15.01], [3.411, 5.119, 17.443], [5.442, 4.805, 15.777], [1.391, 4.714, 23.915], [0.538, 10.36, 18.613], [8.397, 6.159, 22.385], [1.65, 10.013, 17.066], [9.457, 9.025, 18.306], [10.357, 7.451, 19.681], [7.176, 0.255, 17.384], [1.394, 1.038, 20.167], [6.64, 2.324, 21.909], [10.004, 2.65, 19.809], [1.385, 2.271, 23.852], [9.138, 7.788, 15.494], [3.14, 3.567, 23.492], [1.311, 6.171, 20.211], [6.641, 3.574, 23.496], [4.729, 0.916, 20.207], [4.894, 9.965, 23.912], [3.174, 2.333, 19.794], [10.138, 7.566, 21.894], [6.383, 3.985, 19.805], [8.441, 1.055, 20.243], [10.107, 1.587, 18.115], [1.616, 5.107, 18.392], [6.686, 0.661, 19.316], [6.644, 10.293, 22.098], [8.397, 9.971, 23.91], [7.317, 1.306, 15.484], [3.144, 5.038, 22.1], [4.442, 3.803, 20.038], [6.644, 7.334, 19.635], [10.141, 10.293, 22.088], [6.31, 2.505, 18.573], [3.139, 2.316, 21.904], [6.354, 5.423, 18.428], [4.895, 0.908, 22.39], [10.144, 8.82, 23.478], [1.392, 0.905, 22.377], [10.133, 2.32, 21.898], [0.356, 4.16, 17.202], [8.94, 10.488, 15.388], [8.464, 6.659, 20.166], [8.393, 2.278, 23.861], [4.895, 6.156, 22.388], [8.422, 2.849, 15.87], [3.146, 8.819, 23.482], [6.655, 7.572, 21.903], [3.148, 7.565, 21.899], [3.146, 10.289, 22.091], [4.888, 4.717, 23.92], [1.152, 8.918, 19.845], [4.998, 6.558, 20.313], [1.394, 7.523, 23.847], [1.381, 3.557, 19.688], [4.249, 3.289, 16.531], [8.111, 8.996, 16.726], [8.404, 7.528, 23.86], [6.644, 5.044, 22.106], [6.128, 9.217, 19.513], [8.392, 0.912, 22.383], [1.394, 6.151, 22.381], [5.076, 6.471, 16.932], [4.887, 2.274, 23.865], [5.346, 1.772, 15.772], [4.9, 7.524, 23.858], [8.394, 4.722, 23.916], [10.143, 5.038, 22.096], [3.172, 3.318, 14.918], [6.65, 8.821, 23.488], [10.14, 3.568, 23.488], [1.395, 9.965, 23.902], [8.827, 9.004, 13.602], [2.03, 4.455, 9.972], [4.217, 5.095, 13.782], [6.812, 7.599, 17.445], [8.543, 4.982, 17.145], [3.986, 9.662, 14.611], [0.167, 2.296, 15.989], [2.622, 8.889, 11.561], [3.178, 2.159, 17.816], [8.54, 3.907, 19.59], [0.378, 6.67, 17.876], [3.759, 7.853, 17.473], [4.13, 1.45, 13.675], [3.984, 10.114, 16.905], [1.073, 7.986, 15.836], [3.574, 8.671, 19.903]]}, "structure_after_r2SCAN": {"cell_angstrom": [10.5, 10.5, 29.0], "elements": "Si O Si O O O O O O Si O O O O Si Si O Si O Si O O O O Si O Si Si O O Si O O Si Si Si O O O Si O Si O O O Si Si Si Si O O O O O O O O O O O Si Si O O Si O O Si O O O O O O O Hf Hf O O Hf O O O Hf O O Hf O Hf O O Hf O Hf O O Hf Hf O O Hf O O Hf O O O O Hf Hf Hf O O O O O Hf O Hf O O O O O O O O Hf Hf O O O Hf Hf Hf O O O O O O Hf Hf O Pb O Pb O Sr O Pb O O O O O Sr Pb Sr Sr", "tags": "0001010000110101000111100111100111110110010100100001100100011101111000111121211111212121212121111122121121212222111221222221121112212212122212221111111111111111", "positions_angstrom": [[9.522, 5.212, 6.302], [1.116, 10.161, 7.513], [8.882, 2.516, 6.296], [0.433, 8.432, 13.035], [2.77, 6.05, 5.47], [5.274, 3.636, 12.501], [8.828, 3.955, 5.519], [6.67, 3.954, 8.868], [2.35, 8.626, 5.588], [1.227, 9.735, 5.923], [1.748, 6.581, 11.578], [7.953, 3.829, 12.397], [7.623, 1.512, 6.029], [4.645, 8.33, 9.953], [9.323, 7.994, 6.242], [3.385, 4.464, 9.058], [2.025, 3.406, 5.208], [4.542, 7.228, 8.753], [2.175, 1.933, 7.258], [2.753, 10.377, 10.895], [9.283, 0.135, 10.446], [0.556, 1.643, 9.311], [0.076, 4.678, 11.894], [5.944, 7.46, 7.934], [6.15, 8.318, 6.554], [4.782, 7.491, 14.733], [0.957, 5.448, 10.76], [9.988, 7.676, 9.346], [2.789, 0.227, 9.325], [8.635, 5.38, 7.67], [1.447, 2.0, 5.801], [6.69, 9.931, 10.348], [6.502, 2.224, 10.716], [5.326, 9.37, 11.017], [9.313, 3.718, 11.563], [0.028, 1.126, 10.752], [1.71, 0.561, 5.08], [4.251, 3.135, 9.421], [4.322, 0.198, 11.263], [3.375, 7.465, 6.038], [9.518, 6.581, 5.46], [6.632, 2.84, 12.248], [7.717, 8.217, 6.134], [4.301, 5.771, 9.393], [3.365, 7.484, 7.664], [2.111, 4.739, 6.184], [1.238, 8.129, 11.71], [8.258, 4.146, 8.645], [6.875, 0.624, 7.195], [3.033, 4.495, 7.479], [9.944, 7.774, 7.748], [6.758, 1.587, 13.244], [9.906, 2.226, 11.725], [5.924, 9.937, 6.647], [8.842, 2.826, 7.894], [8.517, 8.272, 9.721], [4.935, 7.755, 5.583], [0.576, 4.932, 6.682], [10.242, 9.147, 5.554], [0.526, 8.539, 10.259], [8.125, 9.854, 9.607], [5.815, 2.669, 9.327], [5.98, 1.523, 8.187], [10.434, 6.167, 9.716], [5.094, 8.937, 14.088], [8.977, 4.102, 10.05], [5.517, 8.717, 12.475], [1.67, 0.915, 8.411], [10.326, 1.927, 5.924], [8.086, 10.448, 8.04], [1.444, 0.679, 11.504], [6.401, 9.585, 14.794], [3.118, 5.377, 17.071], [5.295, 5.056, 15.523], [1.064, 5.035, 23.509], [0.24, 10.64, 18.237], [8.069, 6.48, 21.979], [1.375, 10.286, 16.712], [9.155, 9.306, 18.007], [10.04, 7.756, 19.313], [6.943, 0.496, 17.092], [1.077, 1.338, 19.768], [6.312, 2.644, 21.503], [9.69, 2.934, 19.409], [1.057, 2.592, 23.446], [8.883, 7.973, 15.246], [2.812, 3.888, 23.085], [1.0, 6.467, 19.821], [6.314, 3.894, 23.089], [4.398, 1.217, 19.812], [4.567, 10.286, 23.505], [2.853, 2.637, 19.396], [9.811, 7.887, 21.488], [6.094, 4.215, 19.438], [8.123, 1.368, 19.847], [9.826, 1.874, 17.714], [1.315, 5.415, 18.014], [6.355, 0.938, 18.97], [6.317, 10.614, 21.692], [8.07, 10.292, 23.503], [7.131, 1.57, 15.296], [2.817, 5.358, 21.693], [4.137, 4.1, 19.619], [6.327, 7.624, 19.284], [9.813, 10.614, 21.682], [5.976, 2.773, 18.149], [2.812, 2.637, 21.498], [6.054, 5.694, 18.126], [4.567, 1.229, 21.983], [9.817, 9.141, 23.071], [1.064, 1.226, 21.971], [9.806, 2.641, 21.492], [0.094, 4.496, 16.76], [8.707, 10.706, 15.114], [8.153, 6.947, 19.79], [8.065, 2.599, 23.455], [4.567, 6.477, 21.982], [8.205, 3.148, 15.54], [2.818, 9.14, 23.076], [6.327, 7.892, 21.497], [2.82, 7.886, 21.493], [2.819, 10.61, 21.685], [4.561, 5.038, 23.513], [0.849, 9.216, 19.477], [4.636, 6.911, 19.897], [1.066, 7.844, 23.441], [1.062, 3.848, 19.26], [4.056, 3.546, 16.233], [7.833, 9.212, 16.436], [8.076, 7.848, 23.454], [6.316, 5.365, 21.7], [5.807, 9.508, 19.108], [8.065, 1.233, 21.977], [1.066, 6.472, 21.975], [4.752, 6.707, 16.667], [4.56, 2.595, 23.459], [5.134, 2.02, 15.47], [4.572, 7.845, 23.452], [8.066, 5.043, 23.51], [9.816, 5.359, 21.689], [3.031, 3.61, 14.582], [6.322, 9.142, 23.081], [9.812, 3.888, 23.081], [1.068, 10.286, 23.496], [8.577, 9.197, 13.391], [2.031, 4.5, 9.979], [4.172, 5.33, 13.489], [6.505, 7.851, 17.122], [8.241, 5.336, 16.726], [3.811, 9.922, 14.269], [-0.049, 2.609, 15.645], [2.631, 8.935, 11.561], [2.897, 2.407, 17.416], [8.245, 4.191, 19.153], [0.06, 6.958, 17.517], [3.418, 8.126, 17.109], [3.961, 1.721, 13.398], [3.71, 10.392, 16.567], [0.895, 8.189, 15.554], [3.258, 9.002, 19.521]]}, "run_times": ["melt and quench of 2 cells with the learned potential PET-MAD, 64 runs (160 atoms): 3,573 to 6,079 s each on 4 vCPUs (AMD EPYC, Intel Xeon).", "r²SCAN relaxation, 128 runs (160 atoms): 104 to 586 s each on 16 vCPUs (AMD EPYC, Intel Xeon).", "HSE06 single point, 4 runs (160 atoms): 405 to 635 s each on 16 vCPUs (AMD EPYC)."]}